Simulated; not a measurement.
{"formula": "Sr4SbPBr2", "space_group": "P2/m", "property": "spin–orbit splittings at the band edges", "method": {"name": "r²SCAN with spin–orbit coupling", "program": "dft", "known_error": "In our tests on 11 semiconductors with no atom heavier than tellurium, r²SCAN's split-off energies were typically 5% under the measured ones (in Carrier and Wei, arXiv:cond-mat/0403409), while its gaps are usually too narrow, and its spin splittings have had only one test against measurement (Sakano et al., arXiv:1205.3005)."}, "notes": ["The bands, and so the gap, were made self-consistent with spin–orbit coupling, with no atom moved.", "The crystal has an inversion, which with time reversal keeps every level twofold, so no band's spins are split.", "The remaining notes are on the crystal's structure and ground state.", "The gap in r²SCAN+rVV10 is typically 20 to 30% too narrow, by our tests."], "structure": {"cell": {"a": 7.807, "b": 4.602, "c": 8.009, "beta": 110.06}, "sites": [["Sr", "2m", 0.2163, 0, 0.7273], ["Sr", "2n", 0.2212, 0.5, 0.2553], ["Sb", "1a", 0, 0, 0], ["P", "1f", 0, 0.5, 0.5], ["Br", "1e", 0.5, 0.5, 0], ["Br", "1g", 0.5, 0, 0.5]], "relaxed_in": "r²SCAN+rVV10", "starting_structure": "a calculated one from the Alexandria database"}, "values": {"r²SCAN_gap_without_the_coupling_eV": 1.27, "r²SCAN_gap_with_the_coupling_eV": 1.21, "valence_top_at": "Γ", "conduction_bottom_at": "Γ", "valence_spin_splitting_meV": 0, "valence_spin_splitting_coefficient_α_eV_Å": 0, "conduction_spin_splitting_meV": 0, "conduction_spin_splitting_coefficient_α_eV_Å": 0}, "ground_state": {"method": "r²SCAN+rVV10", "program": "dft", "energy_above_hull_meV_per_atom": 42, "magnetic_order": "none"}, "notes_on_the_results": {"notes": ["Without the coupling, neither edge is a threefold level that lies clear of the other bands, so no split-off energy is given."]}, "run_times": {"this_property": ["r²SCAN single point, 2 runs (8 atoms): 7 s (32 k-points) and 13 s (128 k-points) on 4 vCPUs (Intel Xeon).", "r²SCAN single point with band energies, 2 runs (8 atoms, 32 k-points): 10 s (bands at 96 k-points) and 12 s (bands at 17 k-points) on 4 vCPUs (Intel Xeon).", "r²SCAN+SOC single point with band energies (8 atoms, 32 k-points, with a search for the band edges over many further k-points): 9 s on 16 vCPUs (Intel Xeon).", "Together these used 5.2 vCPU-minutes."]}}